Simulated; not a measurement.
{"formula": "SrIn2SnCl6", "space_group": "R3", "property": "Bader charges", "method": {"name": "r²SCAN+rVV10, with Bader's analysis of the density", "program": "our DFT code", "known_error": "In our tests on over 100 crystals, our DFT code's and VASP's mean charges of an element differed by 0.01 e in the median, and by about 0.3 e at most, in perchlorates, where our DFT code's match a calculation with all the electrons."}, "notes": ["A Bader charge is not an oxidation state: in a salt it's usually smaller, and in an alloy it also counts how the atoms share the space.", "Our own script averages the atoms' charges, and gives any maximum of the density on a bond between two like atoms of a non-metal or metalloid to those atoms.", "The values leave out spin–orbit coupling.", "The remaining notes are on the crystal's structure and ground state.", "The gap of a halide in r²SCAN+rVV10 is typically 25 to 35% too narrow, by our tests."], "caution": "The crystal's structure or ground state is in some doubt; see the notes after the results.", "values": {"mean_charges_e": {"Sr": 1.62, "In": 0.78, "Sn": 1.34, "Cl": -0.75}, "mean_basin_volumes_Å3": {"Sr": 19.4, "In": 30.9, "Sn": 23.9, "Cl": 31.1}}, "structure": {"cell": {"a": 7.995, "c": 15.797}, "sites": [["Sr", "3a", 0, 0, 0], ["In", "3a", 0, 0, 0.2579], ["In", "3a", 0, 0, 0.7559], ["Sn", "3a", 0, 0, 0.5014], ["Cl", "9b", 0.06, 0.4196, 0.7929], ["Cl", "9b", 0.0574, 0.6211, 0.2834]], "relaxed_in": "r²SCAN+rVV10", "starting_structure": "a calculated one from the Alexandria database"}, "ground_state": {"method": "r²SCAN+rVV10", "program": "our DFT code", "energy_above_hull_meV_per_atom": 88, "magnetic_order": "none"}, "notes_on_the_results": {"notes": ["The remaining notes are on the crystal's structure and ground state.", "The crystal's relaxation moved far from the starting structure."]}, "run_times": {"this_property": ["Our DFT code, r²SCAN+rVV10 single point with Bader charges (10 atoms, 162 k-points): 64 s on 4 vCPUs (Intel Xeon)."]}}